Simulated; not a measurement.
{"formula": "SrCaGa2Si2", "space_group": "P6_3/mmc", "property": "plasma frequency and Fermi velocity", "method": {"name": "r²SCAN", "program": "The DFT code and BoltzTraP2 26.3.1", "known_error": "In our tests on 28 metals, its plasma frequencies missed the measured ones by 13% in the median and were mostly too high, most of all in the magnets Fe and FeSn, at 1.7 and 2.6 times the measured."}, "notes": ["BoltzTraP2 interpolated the bands from 384 irreducible k-points. The sums over the Fermi surface are at 300 K, without spin–orbit coupling. The plasma frequency is Drude's, unscreened. All electrons are taken to have one mean free path λ, which isn't calculated. Correlations that make electrons heavier are left out."], "values": {"plasma_frequency_eV": 3.84, "rms_fermi_velocity_1e5_m_per_s": 6.19, "resistivity_times_mean_free_path_1e-16_ohm_m2": 21.2, "lowest_plasma_frequency_eV": 2.9, "highest_plasma_frequency_eV": 4.24, "resistivity_times_mean_free_path_along_best_axis_1e-16_ohm_m2": 17.4, "resistivity_times_mean_free_path_along_worst_axis_1e-16_ohm_m2": 38.1}, "structure": {"cell": {"a": 4.138, "c": 18.377}, "sites": [["Sr", "2b", 0, 0, 0.25], ["Ca", "2a", 0, 0, 0], ["Ga", "4f", "1/3", "2/3", 0.1272], ["Si", "4f", "1/3", "2/3", 0.6136]], "relaxed_in": "r²SCAN", "starting_structure": "a calculated one from the Open Quantum Materials Database"}, "ground_state": {"method": "r²SCAN", "program": "dft", "energy_above_hull_meV_per_atom": 7, "magnetic_order": "none"}, "notes_on_the_results": {"notes": ["The plasma frequency is 4.24 eV in the ab plane and 2.90 along c, with a root mean square of 3.84. On their own k-mesh, these sums have 0.33 states per eV and atom at the Fermi level.", "The resistivity times λ is 17.4 × 10⁻¹⁶ Ω m² in the ab plane and 38.1 along c, with a harmonic mean of 21.2."]}, "run_times": {"this_property": ["r²SCAN single point with band energies (12 atoms, 300 k-points, bands at 32 k-points): 18 s on 4 vCPUs (AMD EPYC).", "r²SCAN single point with band energies, 6 runs (12 atoms, 300 k-points): from 8 s (bands at 156 k-points) to 18 s (bands at 320 k-points) on 16 vCPUs (AMD EPYC), summing to 83 s.", "BoltzTraP2, band interpolation and Boltzmann transport, 4 runs (12 atoms): from 4 s (5 bands, 32 irreducible k-points) to 6 s (6 bands, 156 irreducible k-points) on 4 vCPUs (AMD EPYC), summing to 19 s.", "Together these used 25 vCPU-minutes."]}}